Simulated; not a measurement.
{"formula": "Al2SnCl8", "space_group": "C2/c", "property": "relaxed structure and formation energy", "method": {"name": "r²SCAN+rVV10", "program": "dft", "known_error": "On layered crystals in our tests, it missed measured formation enthalpies by 0.08 eV per atom and volumes by 1.9% on average. Its competing phases and elements may have used any of our builds. Put on one zero, their energies agreed within 0.13 meV per atom in nine of ten, but about one magnetic run in fifty ended in another state."}, "notes": ["DFT took every step of the relaxation. No distortion of lower symmetry was looked for, except any that an order of spins or orbitals brings, so the crystal may be unstable against one.", "The values with spin–orbit coupling rest on a further run, with no atom moved. All the others leave it out.", "The hull is built from a list of measured and predicted phases of these elements, in the same method. Most of those were relaxed by a learned potential and then loosely by DFT, which in a few left the potential's cell as it was.", "A label such as Cl1 counts that element's sites, in the structure's order.", "The formation energy is relative to fcc Al, grey Sn and Cl₂ molecules.", "Our list of phases has no other structure of this formula, so none was compared.", "The gap of a halide in r²SCAN+rVV10 is typically 25 to 35% too narrow, by our tests.", "With spin–orbit coupling a gap in r²SCAN+rVV10 is usually too narrow, so it needn't be nearer the real one than the gap without."], "values": {"formation_energy_eV_per_atom": -1.672, "energy_above_hull_meV_per_atom": 10, "cohesive_energy_eV_per_atom": 3.62, "band_gap_eV": 4.38, "gap_is_direct": false, "least_direct_gap_eV": 4.41, "density_g_per_cm3": 2.49, "volume_Å3_per_atom": 27.67, "magnetic_order": "none", "formation_energy_with_spin_orbit_eV_per_atom": -1.668, "band_gap_with_spin_orbit_eV": 4.25, "least_direct_gap_with_spin_orbit_eV": 4.28, "dimensions_of_bonding": 2, "is_polar": false, "nearest_neighbours_Å": {"Al–Cl": 2.12, "Sn–Cl": 2.87}, "neighbours": {"Al": "4 Cl at 2.12 to 2.17 Å [AlCl₄ tetrahedron, angles 103 to 113°]", "Sn": "8 Cl at 2.87 to 3.20 Å", "Cl1": "1 Al at 2.17 Å and 1 Sn at 2.87 Å (Al–Cl–Sn 93°)", "Cl2": "1 Al at 2.14 Å and 1 Sn at 3.01 Å (Al–Cl–Sn 119°)", "Cl3": "1 Al at 2.12 Å and 1 Sn at 3.20 Å (Al–Cl–Sn 135°)", "Cl4": "1 Al at 2.16 Å and 1 Sn at 2.90 Å (Al–Cl–Sn 92°)"}, "shortest_distances_of_other_pairs_Å": {"Al–Sn": 3.68}, "lowest_mixture_of_other_formulas": [{"formula": "AlCl3", "space_group": "C2/m", "share_of_atoms": 0.727, "formation_energy_eV_per_atom": -1.856, "structure_is_from": "the Materials Project"}, {"formula": "SnCl2", "space_group": "Pnma", "share_of_atoms": 0.273, "formation_energy_eV_per_atom": -1.218, "structure_is_from": "the Materials Project"}], "energy_above_that_mixture_meV_per_atom": 10}, "structure": {"cell": {"a": 19.161, "b": 6.943, "c": 12.338, "beta": 132.13}, "sites": [["Al", "8f", 0.0977, 0.22, 0.1819], ["Sn", "4e", 0, 0.6074, 0.25], ["Cl", "8f", 0.0482, 0.3014, 0.4462], ["Cl", "8f", 0.1346, 0.2203, 0.0523], ["Cl", "8f", 0.1248, 0.0576, 0.7756], ["Cl", "8f", 0.1727, 0.4451, 0.3443]], "relaxed_in": "r²SCAN+rVV10", "before_relaxation": {"source": "a calculated one from the Alexandria database", "space_group": "C2/c", "cell": {"a": 19.658, "b": 7.339, "c": 12.685, "beta": 127.15}, "sites": [["Al", "8f", 0.0967, 0.2293, 0.1701], ["Sn", "4e", 0, 0.5765, 0.25], ["Cl", "8f", 0.0386, 0.2944, 0.4256], ["Cl", "8f", 0.1201, 0.2356, 0.0249], ["Cl", "8f", 0.1308, 0.0261, 0.767], ["Cl", "8f", 0.1588, 0.4589, 0.3072]]}}, "notes_on_the_results": {"notes": ["Through its 4 Cl, Al shares an edge with 1 Sn, and corners with 2 Sn. Through its 8 Cl, Sn shares edges with 2 Al, and corners with 4 Al.", "The strongest bonds, judged by their lengths, form layers, and the shortest contact between those is Cl–Cl at 3.55 Å.", "No moments survive from a start with parallel spins.", "The band gap is indirect, from Γ to the zone-boundary point k = (1, 0, 0). The least direct gap lies at a point near k = (0.08, 0.06, 0). Here k is in the reciprocal axes of the conventional cell."]}, "run_times": {"relaxation_and_ground_state": ["The learned potential PET-MAD, first guess at the structure, which DFT may not use (22 atoms): 27 s on 4 vCPUs (Intel Xeon).", "r²SCAN+rVV10 single point, 3 runs (22 atoms): from 10 s (12 k-points) to 59 s (18 k-points, spin-polarised) on 4 vCPUs (Intel Xeon), summing to 1.7 min.", "r²SCAN+rVV10 relaxation (22 atoms, 24 k-points, 10 steps): 5 s on one H100 GPU.", "r²SCAN+rVV10 relaxation, 2 runs (22 atoms): 32 s (12 k-points, 8 steps) and 43 s (24 k-points, 7 steps) on 4 vCPUs (Intel Xeon).", "r²SCAN+rVV10 relaxation, 3 runs (22 atoms): from 8 s to 10 s (both of those: 72 k-points, 2 steps) on 16 vCPUs, summing to 28 s.", "r²SCAN+rVV10 single point with band energies, 2 runs (22 atoms, 24 k-points): 12 s (bands at 15 k-points) and 52 s (bands at 46 k-points) on 4 vCPUs.", "r²SCAN+rVV10 single point with band energies (22 atoms, 24 k-points, bands at 10 k-points): 5 s on 16 vCPUs (AMD EPYC).", "r²SCAN+rVV10+SOC single point with band energies, 2 runs (22 atoms, 12 k-points): 3 s (bands at 10 k-points) and 4 s (with a search for the band edges over many further k-points) on one H100 GPU.", "Together these used 27 vCPU-minutes and 12 s of an H100."]}}